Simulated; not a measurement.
{"formula": "K2TlAsBr6", "space_group": "R3", "property": "refractive index and optical absorption", "method": {"name": "r²SCAN+rVV10 by independent particles, moved to HSE06's gap, without excitons, local fields, phonons or spin–orbit coupling", "program": "dft", "known_error": "In our tests on 54 crystals with direct gaps over 1.2 eV, it missed the refractive index measured below the gap by 3% on average, while Abbe numbers were about a quarter too high, and absorption near the edge was often only half the measured."}, "notes": ["If p, d or f levels of Tl form a band edge, spin–orbit coupling mixes them, which can shrink the spread between polarisations.", "The onsets share the error of HSE06's gap. In our tests on ten halides of Tl or Pb, HSE06 without spin–orbit coupling missed the measured gap by 0.3 eV on average, either way.", "In our tests on five halides of Tl or Pb, HSE06's gap with the coupling was 0.4 to 1.0 eV narrower than the measured one.", "The remaining notes are on the crystal's structure and ground state.", "Without spin–orbit coupling, the gap in r²SCAN+rVV10 of a halide of Tl or Pb is typically about 10% too narrow.", "With spin–orbit coupling a gap in r²SCAN+rVV10 is usually too narrow, so it needn't be nearer the real one than the gap without."], "caution": "Some of these results are doubtful; see the notes after them.", "values": {"refractive_index_at_long_wavelengths": 2.19, "electronic_permittivity": 4.78, "refractive_index_at_589_nm": 2.47, "refractive_index_at_589_nm_by_polarisation": {"across c": 2.5, "along c": 2.43}, "birefringence_at_long_wavelengths": 0.022, "birefringence_at_589_nm": 0.067, "abbe_number": null, "onset_of_direct_absorption_at_1_per_μm_eV": 2.24, "onset_above_band_gap_eV": 0.03, "onset_of_direct_absorption_at_10_per_μm_eV": 2.82, "direct_absorption_at_589_nm_per_μm": 0, "efficiency_of_an_ideal_solar_cell_0.5_μm_thick_by_direct_absorption_percent": 17.3}, "structure": {"cell": {"a": 7.926, "c": 19.269}, "sites": [["K", "3a", 0, 0, 0], ["K", "3a", 0, 0, 0.4879], ["Tl", "3a", 0, 0, 0.2133], ["As", "3a", 0, 0, 0.707], ["Br", "9b", 0.0311, 0.419, 0.4504], ["Br", "9b", 0.0856, 0.7068, 0.292]], "relaxed_in": "r²SCAN+rVV10", "starting_structure": "a calculated one from the Alexandria database"}, "ground_state": {"method": "r²SCAN+rVV10", "program": "dft", "energy_above_hull_meV_per_atom": 46, "magnetic_order": "none"}, "notes_on_the_results": {"notes": ["Every transition is moved up by 0.36 eV, which makes the least direct gap 2.21 eV, as in HSE06. That is also its band gap.", "The transition across r²SCAN+rVV10's least direct gap, at Γ, is allowed: its Kane energy 2|p|²/m is 4.56 eV, as a mean over polarisations (6.8 across c and 0.00 along c). That is summed over the 2 transitions within about 0.03 eV of the lowest.", "Some polarisation reaches 1 per μm at 2.22 eV, and at 2.41 eV all of them do, a spread of 0.18 eV. By axis, it is first reached at 2.22 eV across c and 2.41 eV along c.", "Up to 9 eV, the mean ε₂, smoothed by 0.1 eV, has peaks of 5.4 at 3.7 eV, 6.1 at 4.8 eV and 2.7 at 6.6 eV.", "The mean index rises by 0.2931 from 656 to 486 nm, for an Abbe number of 5.0, which doesn't count, since the crystal absorbs at or near those wavelengths.", "Sunlight (AM1.5G) offers 10.5 mA/cm² above the band gap of 2.21 eV, of which a film 500 nm thick on a mirror, with no reflection at its front, absorbs 9.8. With only the radiative loss of a perfect absorber with that gap, a film's efficiency would be 17.3%.", "Spin–orbit coupling, which is left out, narrows the least direct gap by 0.37 eV, and may move the onsets by as much. The absorption at 589 nm could then be much stronger. A solar cell's efficiency could be far from this one."]}, "run_times": {"this_property": ["HSE06 single point with band energies (10 atoms, 3×3×3 k-mesh, bands at 1 k-point): 26 s on 16 vCPUs (Intel Xeon).", "r²SCAN+rVV10 single point with independent-particle optics (10 atoms, 4×4×4 k-mesh, 104 bands, k·p interpolation between the k-points): 66 s on 4 vCPUs (Intel Xeon).", "r²SCAN+rVV10 single point with independent-particle optics (10 atoms, 4×4×4 k-mesh, 1 k-point for the optics, 21 empty bands): 62 s on 4 vCPUs (Intel Xeon).", "Together these used 15 vCPU-minutes."]}}